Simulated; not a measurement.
{"step": "SiCl3N(C(CH3)(NCH3))(CH3)* → SiCl2N(C(CH3)(NCH3))(CH3)* + Cl*", "face": "MnP-type RhSi(011)", "about": "Part of a network of reactions for the thermal atomic layer deposition of RhSi on itself. The slab was cut from the crystal at rev-vdW-DF2's lattice (a = 5.570, b = 3.107, c = 6.393 Å), and is 7.0 Å thick, with its lowest 50% of atoms held and Si outermost. In rev-vdW-DF2 it had the lowest surface energy of 38 endings of 9 low-index faces that aren't polar, each in its smallest cell, at chemical potentials midway between those of the film's equilibria with its two neighbouring solids. In rev-vdW-DF2's tests of this slab with Cl, CO and an adatom, a finer k-mesh than the energies' moved an energy of adsorption by up to 0.02 eV (1.2%), and more held layers by 0.05 eV (3.8%), where the percentages are of those energies' mean size. The film is taken to be this form of the crystal, though it may grow in another, or be amorphous.", "method": "Plane-wave PAW DFT in our DFT code. rev-vdW-DF2 made the structures and vibrations, from starts that learned potentials proposed, and r²SCAN+rVV10, optB88-vdW and RPBE are single points on those structures. optB88-vdW is close kin to rev-vdW-DF2, so their agreement shows little, and RPBE has no dispersion, so it binds large fragments too weakly. A star marks what is adsorbed. Each fragment is alone in its cell on a clean face, where a film that grows is crowded and rough. Energies are electronic, with no zero-point energy unless they say so. The slab is Rh48Si48, with its lowest 48 atoms held, in a cell of 1.58 nm² by 25 Å, with a dipole correction. Its k-mesh is 2×2 shifted for structures and 2×2 shifted for energies, which are extrapolated from a Gaussian smearing of 0.2 eV. Each energy had a search for lower electronic states. rev-vdW-DF2's also tested for a magnet, and the other methods have spin only where it found one. Wavenumbers are with the slab held still, so by the reduced mass the stretch of a bond to one of its atoms is too low, by up to about half where that atom is much the lighter. Reactants and products are each at their lowest found, and apart, from runs that aren't among those timed here. For a metal complex that any cycle doses, a whole silane, H2, O2, O3 and N2O, that is only among the forms in which it lands from the gas. Free molecules and solids were relaxed in rev-vdW-DF2 too, in cells and meshes of their own, and each method has one cutoff for them and the slab. Atoms count as bonded within 1.22 times the sum of their covalent radii plus 0.1 Å, and hollows of different stacking aren't told apart.", "search": "The learned potential PET-MAD began 18 scans and 40 guesses with the bonds half made, and refined the lowest, which it also tried at 24 other places. Another learned potential climbed from 32 copies of the lowest tops. DFT tried 1 of the lowest paths, and a lower one may exist. Moves between sites and conformers are taken to be faster than the step. One calculator jumped between all these structures, which is the likely cause of any warning on its trajectory's energy.", "known_errors": ["Against 15 barriers of small molecules on Ru, Rh, Ir and NiAl, derived from measurements (three are those of functionals that match molecular beams, one of them RPBE), the mean absolute error was 0.41 eV (46% of the mean size) in rev-vdW-DF2, 0.50 (55%) in r²SCAN+rVV10, 0.35 (39%) in optB88-vdW and 0.16 (18%) in RPBE. On average rev-vdW-DF2 put the 7 from the gas 0.56 eV (77%) too low, the 5 splittings on the surface 0.29 eV (31%) too low and the 3 recombinations 0.28 eV (22%) too high. In rev-vdW-DF2, 29 differences between them of over 0.2 eV (0.87 on average) were 58% off, and 86% had the right sign. So rev-vdW-DF2 missed our pass mark (0.2 eV and 25%, with differences under 50% off and 85% right in sign). RPBE met it. Trends between faces are barely tested. No measured case had a halogen, a precursor or a large ligand, or was on Mo or a silicide.", "A random 162 steps were searched again on PET-MAD alone, about three times as hard and from another seed. In rev-vdW-DF2 its top was over 0.1 eV lower (about 14% of a typical barrier) in 24, and that much higher in 11. Only 10 of the lower ones were converged saddles that lead to the products, and those were at most 0.5 eV lower.", "As a test of the program alone, VASP made r²SCAN+rVV10 single points on the same structures for 1099 steps of smaller fragments without spin. Its barriers differed from our DFT code's by a mean 0.004 eV (0.6% of their mean size), and by at most 0.03."], "outcome": "The top is a saddle that was converged on DFT's forces, with a negative curvature along its mode. DFT relaxations from its two sides gave the structures before and after it. Those could stop at 0.05 eV/Å, so either may be a shelf and no true minimum. The saddle's mode hardly changes the reacting Si–Cl distance, so it's mainly another motion, such as a turn, a slide or an approach to the slab.", "top_above_the_reactants_eV": {"rev-vdW-DF2": 0.45, "r²SCAN+rVV10": 0.54, "optB88-vdW": 0.44, "RPBE": 0.67, "range": "0.23 eV, 44% of their mean size (0.10 eV without RPBE)"}, "top_above_the_free_molecule_eV": {"rev-vdW-DF2": -0.84, "r²SCAN+rVV10": -1.0, "optB88-vdW": -1.01, "RPBE": 0.93, "range": "1.94 eV, 205% of their mean size (0.17 eV without RPBE)", "signs": "differ, but only by RPBE's"}, "reaction_energy_eV": {"rev-vdW-DF2": -1.75, "r²SCAN+rVV10": -1.83, "optB88-vdW": -1.7, "RPBE": -1.49, "range": "0.34 eV, 20% of their mean size (0.13 eV without RPBE)", "signs": "agree"}, "rates": {"about": "By transition-state theory, at kT/h over the highest in free energy of the top and the two sides, with no tunnelling, diffusion or count of equivalent paths. Where two fragments meet, a constant is per site, and is to be multiplied by both coverages. The adsorbate's atoms vibrate harmonically on a rigid slab, with imaginary modes and those under 50 cm⁻¹ raised to that, which understates the entropy of what is loosely bound.", "°C": [200, 300, 400], "forward": {"rev-vdW-DF2_zero_point_change_to_the_top_eV": -0.04, "rev-vdW-DF2_prefactor_over_the_top_at_300_°C_per_s": "1.6e+12", "log10_rate_constant_per_s": {"rev-vdW-DF2": [7.9, 8.7, 9.2], "r²SCAN+rVV10": [6.9, 7.9, 8.5], "optB88-vdW": [8.0, 8.7, 9.3], "RPBE": [5.6, 6.7, 7.6], "range": [2.4, 2.0, 1.7], "range_without_RPBE": [1.1, 0.8, 0.8]}}, "backward": {"rev-vdW-DF2_zero_point_change_to_the_top_eV": -0.04, "rev-vdW-DF2_prefactor_over_the_top_at_300_°C_per_s": "1.4e+12", "log10_rate_constant_per_s": {"rev-vdW-DF2": [-10.9, -6.9, -4.0], "r²SCAN+rVV10": [-12.7, -8.3, -5.3], "optB88-vdW": [-10.3, -6.4, -3.6], "RPBE": [-10.5, -6.5, -3.7], "range": [2.4, 1.9, 1.7], "range_without_RPBE": [2.4, 1.9, 1.7]}}, "from_the_gas": {"about": "Of an ideal gas that is trapped at every collision, and then either leaves or takes this step, on 15 sites a nm².", "collisions_per_site_and_s_at_10_Pa": [5400.0, 5000.0, 4600.0], "log10_chance_per_collision": {"rev-vdW-DF2": [0.0, -0.4, -1.2], "r²SCAN+rVV10": [0.0, 0.0, -0.3], "optB88-vdW": [0.0, 0.0, -0.2], "RPBE": [-17.5, -15.7, -14.4], "range": [17.5, 15.7, 14.2], "range_without_RPBE": [0.0, 0.4, 1.0]}}}, "in_rev-vdW-DF2": {"apart": {"SiCl3N(C(CH3)(NCH3))(CH3)*": "N to 1 Si", "SiCl2N(C(CH3)(NCH3))(CH3)*": "N to 1 Si; Si to 1 Rh", "Cl*": "Cl to 1 Si"}, "along_the_path": {"before": {"eV_against_the_top_on_the_structures_mesh": -0.41, "parting_Si16–Cl18_Å": 2.04, "bonded": "N to 1 Si"}, "top": {"eV_against_the_top_on_the_structures_mesh": 0.0, "parting_Si16–Cl18_Å": 2.09, "bonded": "N to 1 Si; Si to 1 Si"}, "after": {"eV_against_the_top_on_the_structures_mesh": -0.83, "parting_Si16–Cl18_Å": 4.44, "bonded": "N to 1 Si; Si to 1 Si; Cl to 2 Rh"}}, "at_the_top": {"bonds_to_the_slab_Å": {"N5–Si(s)": [1.88], "Si16–Si(s)": [2.83]}, "own_bonds_Å": {"C1–N5": 1.47, "N5–C6": 1.35, "C6–C7": 1.49, "C6–N11": 1.34, "N11–C12": 1.47, "N11–Si16": 1.82, "Si16–Cl17": 2.08, "Si16–Cl18": 2.09, "Si16–Cl19": 2.12}, "bader_charge_e": -0.37, "bader_charges_e": {"C1": 0.3, "N5": -1.35, "C6": 1.01, "C7": 0.0, "N11": -1.43, "C12": 0.28, "Si16": 2.62, "Cl17": -0.72, "Cl18": -0.72, "Cl19": -0.73}, "work_function_eV": {"clean": 4.84, "with_it": 4.53}, "largest_move_of_a_slab_atom_Å": 0.21, "wavenumbers_cm-1": "89i 17 51 56 67 78 90 109 138 139 167 169 194 214 231 238 266 290 298 345 373 399 427 483 489 548 585 658 847 943 1001 1038 1054 1071 1086 1121 1164 1336 1355 1362 1389 1404 1411 1418 1421 1433 1444 1490 2790 2899 2901 2958 2974 2995 3011 3052 3078", "structure_Å": "C1 0.00 0.00 2.38; H2 -0.72 -0.68 1.91; H3 1.01 -0.29 2.04; H4 -0.08 -0.13 3.47; N5 -0.36 1.38 2.01; C6 0.22 2.38 2.70; C7 1.56 2.19 3.32; H8 2.32 2.10 2.51; H9 1.58 1.25 3.89; H10 1.84 3.00 4.00; N11 -0.40 3.57 2.79; C12 -1.85 3.67 2.60; H13 -2.12 4.13 1.63; H14 -2.26 4.31 3.40; H15 -2.30 2.67 2.65; Si16 0.43 5.18 3.02; Cl17 -0.80 6.82 2.72; Cl18 2.51 5.38 2.82; Cl19 0.37 5.16 5.14; Si(s) -0.82 1.62 0.21; Si(s) 0.47 5.01 0.19"}}, "notes": ["SiCl3N(C(CH3)(NCH3))(CH3)* is taken as it lands from the gas, with no full bond from its Si to the slab. A form with one may be much lower, and may be the one in which it lands on another face.", "In RPBE the reactant lies above the free molecule at this structure, so that method's rates here mean little."], "run_times": ["a search for a fragment's poses with the learned potential PET-MAD (115 atoms): 1,068 s on 16 vCPUs (AMD EPYC).", "a search for a step's saddles with the learned potential PET-MAD (115 atoms): 2,893 s on 16 vCPUs (Intel Xeon).", "rev-vdW-DF2 search for a saddle and its ends in our DFT code, with the learned potential PET-MAD choosing the steps (115 atoms): 981 s on 16 vCPUs (Intel Xeon).", "rev-vdW-DF2 relaxation of a slab in our DFT code (96 atoms): 34 s on 16 vCPUs (AMD EPYC).", "rev-vdW-DF2 single point on a slab in our DFT code, with a search for lower electronic states, 3 runs (96 to 115 atoms): 30 to 374 s each on 16 vCPUs (AMD EPYC).", "r²SCAN+rVV10 single point on a slab in our DFT code, with a search for lower electronic states, 2 runs (96 to 115 atoms): 138 to 190 s each on 16 vCPUs (AMD EPYC).", "optB88-vdW single point on a slab in our DFT code, with a search for lower electronic states, 2 runs (96 to 115 atoms): 26 to 94 s each on 16 vCPUs (AMD EPYC, Intel Xeon).", "RPBE single point on a slab in our DFT code, with a search for lower electronic states, 2 runs (96 to 115 atoms): 19 to 31 s each on 16 vCPUs (AMD EPYC).", "searches for saddles and their ends with a learned potential, and not DFT (115 atoms): 58 s on one shared H100.", "rev-vdW-DF2 force constants of an adsorbate by finite differences in our DFT code, 4 runs (115 atoms): 495 to 808 s each on 16 vCPUs (AMD EPYC)."]}